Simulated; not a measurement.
{"formula": "HfAg5", "space_group": "C2/m", "property": "plasma frequency and Fermi velocity", "method": {"name": "r²SCAN", "program": "The DFT code and BoltzTraP2 26.3.1", "known_error": "In our tests on 28 metals, its plasma frequencies missed the measured ones by 13% in the median and were mostly too high, most of all in the magnets Fe and FeSn, at 1.7 and 2.6 times the measured."}, "notes": ["BoltzTraP2 interpolated the bands from 1418 irreducible k-points. The sums over the Fermi surface are at 300 K, without spin–orbit coupling. The plasma frequency is Drude's, unscreened. All electrons are taken to have one mean free path λ, which isn't calculated. Correlations that make electrons heavier are left out."], "structure": {"cell": {"a": 9.431, "b": 3.822, "c": 6.271, "beta": 107.99}, "sites": [["Hf", "2a", 0, 0, 0], ["Ag", "2c", 0, 0, 0.5], ["Ag", "4i", 0.3303, 0, 0.167], ["Ag", "4i", 0.3369, 0, 0.6642]], "relaxed_in": "r²SCAN", "starting_structure": "a calculated one from the Alexandria database"}, "values": {"plasma_frequency_eV": 4.7, "rms_fermi_velocity_1e5_m_per_s": 5.79, "resistivity_times_mean_free_path_1e-16_ohm_m2": 13.6, "lowest_plasma_frequency_eV": 4.03, "highest_plasma_frequency_eV": 5.53, "resistivity_times_mean_free_path_along_best_axis_1e-16_ohm_m2": 10.2, "resistivity_times_mean_free_path_along_worst_axis_1e-16_ohm_m2": 19.3}, "ground_state": {"method": "r²SCAN", "program": "dft", "energy_above_hull_meV_per_atom": 107, "magnetic_order": "none"}, "notes_on_the_results": {"notes": ["The plasma frequency is 5.53 eV normal to the ab plane, 4.42 along b and 4.03 along a, with a root mean square of 4.70. On their own k-mesh, these sums have 0.45 states per eV and atom at the Fermi level.", "The resistivity times λ is 10.2 × 10⁻¹⁶ Ω m² at 2° from the normal to the ab plane, 14.2 along b and 19.3 at 2° from a, with a harmonic mean of 13.6."]}, "run_times": {"this_property": ["r²SCAN single point with band energies, 6 runs (6 atoms, 480 k-points): from 7 s (bands at 218 k-points) to 21 s (bands at 709 k-points) on 16 vCPUs, summing to 71 s.", "BoltzTraP2, band interpolation and Boltzmann transport, 3 runs (6 atoms, 4 bands): from 7 s (218 irreducible k-points) to 13 s (1,418 irreducible k-points) on 4 vCPUs (AMD EPYC), summing to 28 s.", "Together these used 21 vCPU-minutes."]}}